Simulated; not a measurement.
{"step": "TaBr5* + AlI2* → TaBr4* + AlBrI2*", "face": "Al₃Ta(110)", "about": "Part of a network of reactions for the thermal atomic layer deposition of Al3Ta on itself. The slab was cut from the crystal at rev-vdW-DF2's lattice (a = 3.846, c = 8.550 Å), and is 8.1 Å thick, with its lowest 57% of atoms held and Al outermost. In rev-vdW-DF2 it had the lowest surface energy of 23 endings of 9 low-index faces that aren't polar, each in its smallest cell, at chemical potentials midway between those of the film's equilibria with its two neighbouring solids. In rev-vdW-DF2's tests of this slab with Cl, CO and an adatom, a finer k-mesh than the energies' moved an energy of adsorption by up to 0.01 eV (0.7%), a wider cell (where the site was the same) by 0.01 eV (0.6%), and more held layers by 0.04 eV (2.3%), where the percentages are of those energies' mean size.", "method": "Plane-wave PAW DFT in our DFT code. rev-vdW-DF2 made the structures and vibrations, from starts that learned potentials proposed, and r²SCAN+rVV10, optB88-vdW and RPBE are single points on those structures. optB88-vdW is close kin to rev-vdW-DF2, so their agreement shows little, and RPBE has no dispersion, so it binds large fragments too weakly. A star marks what is adsorbed. Each fragment is alone in its cell on a clean face, where a film that grows is crowded and rough. Energies are electronic, with no zero-point energy unless they say so. The slab is Al66Ta18, with its lowest 48 atoms held, in a cell of 1.40 nm² by 25 Å, with a dipole correction. Its k-mesh is 2×2 shifted for structures and 3×3 for energies, which are extrapolated from a Gaussian smearing of 0.2 eV. Each energy had a search for lower electronic states. rev-vdW-DF2's also tested for a magnet, and the other methods have spin only where it found one. Wavenumbers are with the slab held still, so by the reduced mass the stretch of a bond to one of its atoms is too low, by up to about half where that atom is much the lighter. Reactants and products are each at their lowest found, and apart, from runs that aren't among those timed here. For a metal complex that any cycle doses, a whole silane, H2, O2, O3 and N2O, that is only among the forms in which it lands from the gas. Atoms count as bonded within 1.22 times the sum of their covalent radii plus 0.1 Å, and hollows of different stacking aren't told apart.", "search": "The learned potential PET-MAD began 18 scans and 40 guesses with the bonds half made, and refined the lowest, which it also tried at 24 other places. Another learned potential climbed from 32 copies of the lowest tops. DFT tried 4 of the lowest paths, and a lower one may exist. Moves between sites and conformers are taken to be faster than the step. One calculator jumped between all these structures, which is the likely cause of any warning on its trajectory's energy.", "known_errors": ["Against 15 barriers of small molecules on Ru, Rh, Ir and NiAl, derived from measurements (three are those of functionals that match molecular beams, one of them RPBE), the mean absolute error was 0.41 eV (46% of the mean size) in rev-vdW-DF2, 0.50 (55%) in r²SCAN+rVV10, 0.35 (39%) in optB88-vdW and 0.16 (18%) in RPBE. On average rev-vdW-DF2 put the 7 from the gas 0.56 eV (77%) too low, the 5 splittings on the surface 0.29 eV (31%) too low and the 3 recombinations 0.28 eV (22%) too high. In rev-vdW-DF2, 29 differences between them of over 0.2 eV (0.87 on average) were 58% off, and 86% had the right sign. So rev-vdW-DF2 missed our pass mark (0.2 eV and 25%, with differences under 50% off and 85% right in sign). RPBE met it. Trends between faces are barely tested. No measured case had a halogen, a precursor or a large ligand, or was on Mo or a silicide.", "In all 26 whole reactions that were checked against tabulated enthalpies (of metal halides, carbonyls and RuO₄), all four methods put the way from the gaseous precursor to the film too far uphill, by a mean 1.6 to 1.9 eV a molecule (47% to 57% of the mean size). Their spread doesn't show this error, and how it's shared among the steps is unknown.", "A random 162 steps were searched again on PET-MAD alone, about three times as hard and from another seed. In rev-vdW-DF2 its top was over 0.1 eV lower (about 14% of a typical barrier) in 24, and that much higher in 11. Only 10 of the lower ones were converged saddles that lead to the products, and those were at most 0.5 eV lower.", "As a test of the program alone, VASP made r²SCAN+rVV10 single points on the same structures for 1099 steps of smaller fragments without spin. Its barriers differed from our DFT code's by a mean 0.004 eV (0.6% of their mean size), and by at most 0.03."], "outcome": "The top is a saddle that was converged on DFT's forces, with a negative curvature along its mode. DFT relaxations from its two sides gave the structures before and after it. Those could stop at 0.05 eV/Å, so either may be a shelf and no true minimum.", "top_above_the_reactants_eV": {"rev-vdW-DF2": 0.0, "r²SCAN+rVV10": 0.16, "optB88-vdW": -0.02, "RPBE": 0.31, "range": "0.33 eV, 269% of their mean size (0.18 eV without RPBE)"}, "reaction_energy_eV": {"rev-vdW-DF2": -1.53, "r²SCAN+rVV10": -1.4, "optB88-vdW": -1.49, "RPBE": -1.39, "range": "0.14 eV, 10% of their mean size (0.13 eV without RPBE)", "signs": "agree"}, "rates": {"about": "By transition-state theory, at kT/h over the highest in free energy of the top and the two sides, with no tunnelling, diffusion or count of equivalent paths. Where two fragments meet, a constant is per site, and is to be multiplied by both coverages. The adsorbate's atoms vibrate harmonically on a rigid slab, with imaginary modes and those under 50 cm⁻¹ raised to that, which understates the entropy of what is loosely bound.", "°C": [200, 300, 400], "forward": {"rev-vdW-DF2_zero_point_change_to_the_top_eV": -0.01, "rev-vdW-DF2_prefactor_over_the_top_at_300_°C_per_s": "2.3e+12", "log10_rate_constant_per_s": {"rev-vdW-DF2": [12.4, 12.4, 12.4], "r²SCAN+rVV10": [10.7, 11.0, 11.2], "optB88-vdW": [12.7, 12.6, 12.6], "RPBE": [9.1, 9.7, 10.1], "range": [3.6, 2.9, 2.5], "range_without_RPBE": [2.0, 1.6, 1.4]}}, "backward": {"rev-vdW-DF2_zero_point_change_to_the_top_eV": -0.01, "rev-vdW-DF2_prefactor_over_the_top_at_300_°C_per_s": "3.7e+12", "log10_rate_constant_per_s": {"rev-vdW-DF2": [-3.7, -0.8, 1.2], "r²SCAN+rVV10": [-3.9, -1.0, 1.0], "optB88-vdW": [-3.0, -0.3, 1.6], "RPBE": [-5.5, -2.4, -0.1], "range": [2.5, 2.1, 1.7], "range_without_RPBE": [0.9, 0.7, 0.6]}}}, "in_rev-vdW-DF2": {"apart": {"TaBr5*": "Ta to 4 Al and 1 Ta; Br to 1 Al (×4)", "AlI2*": "Al to 4 Al and 1 Ta; I to 1 Al (×2)", "AlBrI2*": "Al to 4 Al and 1 Ta; Br to 1 Al; I to 1 Al (×2)", "TaBr4*": "Ta to 4 Al and 1 Ta; Br to 1 Al (×4)"}, "along_the_path": {"before": {"eV_against_the_top_on_the_structures_mesh": -0.06, "parting_Ta1–Br3_Å": 2.79, "forming_Br3–Al7_Å": 3.54, "bonded": "Ta to 3 Al and 1 Ta; Br to 1 Al (×3); Br to 2 Al; Al to 4 Al and 1 Ta; I to 1 Al (×2)"}, "top": {"eV_against_the_top_on_the_structures_mesh": 0.0, "parting_Ta1–Br3_Å": 3.12, "forming_Br3–Al7_Å": 3.06, "bonded": "Ta to 4 Al and 1 Ta; Br to 1 Al (×3); Br to 2 Al; Al to 4 Al and 1 Ta; I to 1 Al"}, "after": {"eV_against_the_top_on_the_structures_mesh": -1.04, "parting_Ta1–Br3_Å": 5.12, "forming_Br3–Al7_Å": 2.36, "bonded": "Ta to 4 Al and 1 Ta; Br to 1 Al (×4); Al to 4 Al and 1 Ta; I to 1 Al (×2)"}}, "at_the_top": {"bonds_to_the_slab_Å": {"Ta1–Al(s)": [2.66, 3.03, 3.27, 3.37], "Ta1–Ta(s)": [2.99], "Br3–Al(s)": [2.44], "Br4–Al(s)": [2.56, 2.71], "Br5–Al(s)": [2.52], "Br6–Al(s)": [2.42], "Al7–Ta(s)": [2.65], "Al7–Al(s)": [2.93, 2.94, 2.97, 3.03], "I8–Al(s)": [2.88]}, "own_bonds_Å": {"Ta1–Br2": 2.61, "Ta1–Br3": 3.12, "Ta1–Br4": 2.79, "Ta1–Br5": 2.79, "Ta1–Br6": 2.73, "Al7–I8": 2.66, "Al7–I9": 2.59}, "bader_charge_e": -2.69, "bader_charges_e": {"Ta1": 0.87, "Br2": -0.52, "Br3": -0.73, "Br4": -0.71, "Br5": -0.67, "Br6": -0.68, "Al7": 1.1, "I8": -0.69, "I9": -0.66}, "work_function_eV": {"clean": 4.01, "with_it": 4.97}, "d_band_centre_of_the_bonded_atoms_when_clean_eV": 0.47, "largest_move_of_a_slab_atom_Å": 0.24, "wavenumbers_cm-1": "60i 17 27 31 35 40 47 50 61 67 74 75 83 91 98 100 112 120 136 144 147 155 169 178 187 290 324", "structure_Å": "Ta1 0.00 0.00 1.68; Br2 -0.03 -0.14 4.28; Br3 2.09 -2.17 2.51; Br4 -1.72 -2.12 2.23; Br5 -2.40 1.25 2.38; Br6 2.08 1.57 2.49; Al7 3.67 -4.55 1.45; I8 2.35 -6.33 2.91; I9 5.58 -3.66 2.96; Ta(s) 0.80 -0.29 -1.18; Al(s) -1.92 -0.22 -1.08; Al(s) -0.56 2.07 0.10; Al(s) -0.52 -2.47 0.00; Al(s) 2.19 1.84 0.09; Al(s) 2.21 -2.36 0.08; Al(s) -3.25 -2.40 0.01; Al(s) -3.28 1.87 0.10; Ta(s) 3.57 -4.55 -1.21; Al(s) 4.98 -6.73 -0.04; Al(s) 4.98 -2.37 -0.01; Al(s) 2.13 -6.77 0.08"}}, "run_times": ["a search for a fragment's poses with the learned potential PET-MAD (90 atoms): 463 s on 16 vCPUs (AMD EPYC).", "a search for a step's saddles with the learned potential PET-MAD (93 atoms): 1,757 s on 16 vCPUs (Intel Xeon).", "rev-vdW-DF2 search for a saddle and its ends in our DFT code, with the learned potential PET-MAD choosing the steps, 2 runs (93 atoms): 695 to 2,300 s each on 16 vCPUs (Intel Xeon).", "rev-vdW-DF2 relaxation of a slab in our DFT code (84 atoms): 35 s on 16 vCPUs (AMD EPYC).", "rev-vdW-DF2 single point on a slab in our DFT code, with a search for lower electronic states, 3 runs (84 to 93 atoms): 18 to 240 s each on 16 vCPUs (AMD EPYC).", "r²SCAN+rVV10 single point on a slab in our DFT code, with a search for lower electronic states, 2 runs (84 to 93 atoms): 126 to 184 s each on 16 vCPUs (AMD EPYC).", "optB88-vdW single point on a slab in our DFT code, with a search for lower electronic states, 2 runs (84 to 93 atoms): 29 to 73 s each on 16 vCPUs (AMD EPYC).", "RPBE single point on a slab in our DFT code, with a search for lower electronic states, 2 runs (84 to 93 atoms): 28 to 105 s each on 16 vCPUs (AMD EPYC, Intel Xeon).", "searches for saddles and their ends with a learned potential, and not DFT (93 atoms): 12 s on one shared H100.", "rev-vdW-DF2 force constants of an adsorbate by finite differences in our DFT code, 2 runs (93 atoms): 614 to 931 s each on 16 vCPUs (AMD EPYC)."]}